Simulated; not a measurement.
{"formula": "Ni5Cu2Zn2", "space_group": "P-1", "property": "magnetocrystalline anisotropy and orbital moments", "method": {"name": "r²SCAN with spin–orbit coupling, in the projected form, by second variation, summed by tetrahedra, without the spins' canting", "program": "dft", "known_error": "On 20 ferromagnetic metals in our tests, given their measured structures and orders, it had the measured easy direction for 16 and the anisotropy constant within a factor of two for 10, but another order can reverse its sign. r²SCAN has no unique form for spins that can tilt. On 60 random magnets with small cells, in the DFT code but with smearing, older PAW data and coarser k-meshes, the spin–orbit part in its multicollinear form, which we trust less, differed from the projected form's by a median of 21%, and had the other sign for 6."}, "notes": ["The anisotropy is for 0 K, and includes the dipolar energy. We haven't tested the orbital moments against measurements.", "An element's sites are numbered as they come in the structure."], "caution": "The crystal's structure or ground state is in some doubt; see the notes after the results.", "values": {"anisotropy_constant_MJ_per_m3": 0.23, "anisotropy_energy_meV_per_magnetic_atom": 0.036, "easy_axis": "[0.19 0.90 1]", "hard_axis": "[1 0.45 0.06]", "direction_is_clear_of_the_k_point_error": true, "spin_magnetisation_T": 0.18, "orbital_moments_μB": {"spins along [0.19 0.90 1]": {"Ni1": 0.013, "Ni2": 0.037, "Ni3": 0.038}, "spins along [0.08 1 −0.15]": {"Ni1": 0.01, "Ni2": 0.036, "Ni3": 0.032}}}, "structure": {"cell": {"a": 4.346, "b": 4.352, "c": 6.606, "alpha": 109.26, "beta": 89.8, "gamma": 119.78}, "sites": [["Ni", "1a", 0, 0, 0], ["Ni", "2i", 0.1114, 0.5549, 0.3349], ["Ni", "2i", 0.214, 0.1029, 0.6643], ["Cu", "2i", 0.4453, 0.2243, 0.3367], ["Zn", "2i", 0.3319, 0.6638, 0.0005]], "relaxed_in": "r²SCAN", "starting_structure": "a calculated one from the Alexandria database"}, "ground_state": {"method": "r²SCAN", "program": "dft", "energy_above_hull_meV_per_atom": 65, "magnetic_order": "ferromagnetic", "kind_of_order_is_decided_in_this_method": false}, "notes_on_the_results": {"notes": ["Spin–orbit coupling is added to the collinear state by second variation. In r²SCAN the spin moments within atomic spheres are Ni1 0.20, Ni2 0.39, Ni3 0.41 μB.", "The easiest direction is [0.19 0.90 1]. Spins along [0.08 1 −0.15] cost 0.0358 meV per magnetic atom more, and along [1 0.45 0.06], the hardest, 0.0883. The barrier between the first two is K = 0.229 MJ/m³, to within about 0.040 from the k-points and how they are summed.", "In meV per magnetic atom, the energy along [0.08 1 −0.15] less that along [0.19 0.90 1] is made of +0.0374 from spin–orbit coupling in second variation with smearing, −0.0013 from removing the smearing and −0.0002 from the dipolar fields between the atoms (without a sample's shape). Half the change in each element's spin–orbit energy is Ni +0.0418, Cu −0.0043, Zn −0.0014. That splits what two elements cause together equally between them, and would add up to the first part if second order were exact.", "Orbital moments are means over a site's atoms, projected on orthogonalised (Löwdin) atomic orbitals, in second variation, and positive where parallel to the atom's spin.", "The anisotropy field 2|K|/M would be 3.12 T and the hardness 2.91, but no field, magnetic hardness or energy product is given as a value where μ₀M is under 0.2 T.", "The dipolar part is summed over the spin density of the run without spin–orbit coupling. It leaves out each atom's field on itself, taking an atom to be all the points that lie nearest to it.", "In its projected form, r²SCAN sees the spin density only along the direction that is being tested, so a tilt of the spins away from that direction has no exchange field. Symmetry lets the spins cant when they lie along some of these directions. The projected form leaves out the energy of that canting, which can exceed the whole anisotropy, and reverse its sign.", "The finest k-mesh has 3,600 points. The directions' energies are summed on it by tetrahedra, which have no smearing but converge more slowly with the k-mesh. The density, the spin and orbital moments and the elements' shares have a Gaussian smearing of 0.1 eV. The PAW data and the cutoff, of 528 eV, are the defaults of the DFT code.", "The remaining notes are on the crystal's structure and ground state.", "Another structure of this formula, one from Alexandria in space group C2/m, lies 19 meV per atom below the crystal.", "The magnetic order is undecided, since the lowest states are too close to rank with confidence. DFT often gives a metal weak moments that the real one lacks, so this one's may not be real."]}, "run_times": {"this_property": ["r²SCAN single point (9 atoms, 450 k-points, spin-polarised): 62 s on 8 vCPUs (Intel Xeon).", "NumPy and SciPy, dipolar sum over the spin density: 5 s on 8 vCPUs (Intel Xeon).", "r²SCAN single point with force-theorem magnetic anisotropy, continued from the converged state (9 atoms, 450 k-points, 3,600-point k-mesh for the non-self-consistent bands, spin-polarised): 17 min on 8 vCPUs (Intel Xeon).", "Together these used 2.4 vCPU-hours."]}}